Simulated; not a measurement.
{"material": "amorphous B₀.₆La₀.₄O₀.₉₁N₀.₃₉ on monolayer WSe₂", "family": "amorphous insulators on monolayer channels", "design": {"channel": "WSe2", "host": "B", "guest": "La", "share": 0.4, "nitrogen": 0.3}, "what": "one periodic stack of amorphous B₀.₆La₀.₄O₀.₉₁N₀.₃₉ and monolayer WSe₂, with two interfaces", "formula": "La24W12B36H8N24O58Se24", "method": "A stack is periodic, with one perfect trigonal prismatic sheet of 12 formula units between the two faces of a film of the insulator. The film was melted and quenched alone by the learned potential PET-MAD, with every mass set to 25 u, and four hydrogens on each face, which extra anions balance (two H₂O in an oxide). Restraints kept it within 21 Å, the anions apart, and each hydrogen on an anion near its face. That potential, with D3's dispersion, laid the sheet on the film and set the stack's height. Then r²SCAN+rVV10 relaxed its atoms for up to about eight steps at Γ, and r²SCAN at one other k-point lined up the sheet and the film's middle by the potentials at their atoms. The insulator's edges are medians over 6 cells of the glass alone, which PET-MAD quenched and r²SCAN relaxed. They are from PBE0 with 1/ε∞ of exact exchange, in one snapshot of PET-MAD's zero-point and 300 K vibrations. The sheet is cut from the 2H crystal, as r²SCAN+rVV10 relaxes that. Its edges are the free sheet's in HSE06, each moved as spin–orbit coupling moves r²SCAN's. The code is our DFT code, but for the crystal, the spin–orbit shifts and the glass's ε∞, which are VASP's.", "check_against_measurements": {"summary": "This method failed its check, against 20 barriers for holes by photoemission on MoS₂ and WS₂ of one or more layers. A change of insulator was 1.31 eV off (root mean square), where 0.5 was allowed and predicting no change gives 1.28. The values were 1.0 eV off, and the worst, one each of TiO₂ and ZnO, 2.5 eV. Three changes of channel on silica were 0.95 eV off, against 0.57. Six conduction edges by internal photoemission were from 0.4 eV too low to 1.4 eV too high. These figures are from before hydrogen was tethered to the anions in the melt. The channel's gap, which the barrier for electrons subtracts, is unchecked, as are the density, the permittivity and the bonds.", "properties": {}}, "caveats": ["The barriers rest on the dipoles of the film's faces, which the potential and the assumed amount of hydrogen set, and the standard errors leave that out. The potential feels no long-range field, and nothing keeps a film unpolarised. So a stack's barriers are for the film's middle, between faces whose own can differ by 2 eV. An insulator that is grown on a sheet may meet it quite differently, and its screening of the sheet's gap isn't included.", "A stack has a gap if r²SCAN gives it over 0.3 eV at its one k-point. The others are averaged in, and the mean is unsound if they are the majority.", "By our own rule, a cell is partly crystallised if its cations' strongest Bragg peak is over half a perfect crystal's. Glassy ones have 0.15 to 0.4 of it, and some lie between.", "The hybrid's gaps of these glasses can miss those of real films by about 2 eV either way. Silica's is 9.9 eV against a measured 8.9 (Afanas'ev and Stesmans, 2000).", "The quick quench leaves defects in some films, such as molecules of water, or silicon with under four anions."], "this_stack": {"electron_barrier_ev": 2.87, "hole_barrier_ev": 0.394, "r2scan_gap_at_one_k_point_ev": 1.501}, "mean_of_all_stacks": {"electron_barrier_ev": 2.305, "hole_barrier_ev": 0.961, "percent_with_a_gap": 100.0}, "partly_crystallised": false, "strongest_bragg_peak_of_the_cations": 0.123, "closest_pair_across_without_hydrogen": {"atoms": "Se–B", "angstrom": 2.89}, "hydrogens_on_no_anion": 0, "oxygens_with_two_or_more_hydrogens": 0, "quench_ps": 15.0, "structure_from_learned_potential": {"lattice_angstrom": [[11.424, 0.0, 0.0], [-5.712, 9.894, 0.0], [0.0, 0.0, 27.32]], "sites_fractional": [["W", 0.1884, 0.6768, 0.0511], ["Se", 0.8535, 0.3435, 0.9904], ["Se", 0.8519, 0.3423, 0.1112], ["W", 0.3524, 0.0098, 0.0513], ["Se", 0.0202, 0.6767, 0.9898], ["Se", 0.0195, 0.6769, 0.109], ["W", 0.1844, 0.1742, 0.0517], ["Se", 0.852, 0.8422, 0.9896], ["Se", 0.8537, 0.8439, 0.1119], ["W", 0.3542, 0.512, 0.0523], ["Se", 0.0203, 0.1763, 0.9901], ["Se", 0.0182, 0.176, 0.1119], ["W", 0.5191, 0.8425, 0.0516], ["Se", 0.1882, 0.5103, 0.9908], ["Se", 0.1857, 0.5094, 0.1123], ["W", 0.5214, 0.3428, 0.0518], ["Se", 0.1872, 0.0109, 0.9897], ["Se", 0.1853, 0.0087, 0.1124], ["W", 0.6866, 0.6765, 0.0515], ["Se", 0.3539, 0.3437, 0.9931], ["Se", 0.3524, 0.3423, 0.1126], ["W", 0.8529, 0.0089, 0.0507], ["Se", 0.5205, 0.6768, 0.9912], ["Se", 0.5206, 0.6774, 0.1131], ["W", 0.6852, 0.1756, 0.0507], ["Se", 0.3532, 0.8432, 0.9905], ["Se", 0.3526, 0.8432, 0.1125], ["W", 0.8509, 0.5089, 0.0505], ["Se", 0.5191, 0.1765, 0.9901], ["Se", 0.5197, 0.1754, 0.1123], ["W", 0.0196, 0.8454, 0.0503], ["Se", 0.6851, 0.5095, 0.9901], ["Se", 0.6866, 0.5095, 0.1123], ["W", 0.0202, 0.3429, 0.0511], ["Se", 0.6851, 0.0079, 0.9899], ["Se", 0.6867, 0.0102, 0.1118], ["B", 0.4989, 0.1866, 0.3692], ["B", 0.1122, 0.0583, 0.6961], ["La", 0.7852, 0.3696, 0.3856], ["O", 0.7433, 0.1056, 0.3066], ["N", 0.2511, 0.1472, 0.2596], ["N", 0.0761, 0.8617, 0.4372], ["O", 0.0292, 0.5356, 0.2026], ["O", 0.9323, 0.2539, 0.6984], ["O", 0.9911, 0.041, 0.3456], ["O", 0.9683, 0.8214, 0.279], ["B", 0.8929, 0.974, 0.3813], ["La", 0.6447, 0.9595, 0.8361], ["N", 0.7601, 0.8672, 0.3659], ["O", 0.1272, 0.1181, 0.8549], ["O", 0.9823, 0.5293, 0.7363], ["O", 0.9145, 0.2576, 0.4007], ["La", 0.1734, 0.4608, 0.5137], ["O", 0.9372, 0.7813, 0.8602], ["N", 0.128, 0.7418, 0.3654], ["N", 0.4544, 0.2423, 0.8448], ["La", 0.1483, 0.5017, 0.6873], ["O", 0.6119, 0.7426, 0.8427], ["O", 0.4094, 0.3598, 0.6915], ["B", 0.5396, 0.661, 0.4713], ["B", 0.8203, 0.7678, 0.5898], ["N", 0.2948, 0.8926, 0.5391], ["O", 0.7855, 0.791, 0.7441], ["O", 0.3241, 0.3932, 0.7976], ["O", 0.5373, 0.3221, 0.3754], ["N", 0.6062, 0.1532, 0.3639], ["La", 0.3078, 0.8878, 0.6735], ["N", 0.8999, 0.6564, 0.2139], ["B", 0.2902, 0.8642, 0.8559], ["O", 0.4575, 0.1325, 0.2585], ["O", 0.5055, 0.9799, 0.2986], ["O", 0.8573, 0.7159, 0.5493], ["B", 0.5233, 0.6286, 0.8665], ["La", 0.3906, 0.2365, 0.7556], ["La", 0.6487, 0.8703, 0.6593], ["B", 0.21, 0.7599, 0.5414], ["La", 0.3263, 0.3267, 0.8799], ["N", 0.7231, 0.3692, 0.844], ["B", 0.0015, 0.0663, 0.8489], ["N", 0.34, 0.598, 0.7577], ["N", 0.568, 0.0427, 0.6888], ["N", 0.6543, 0.7748, 0.448], ["N", 0.798, 0.88, 0.5869], ["N", 0.1782, 0.8465, 0.8327], ["La", 0.6309, 0.5334, 0.3018], ["O", 0.394, 0.0454, 0.6096], ["O", 0.9173, 0.0198, 0.4285], ["B", 0.1408, 0.1444, 0.244], ["B", 0.2547, 0.2124, 0.506], ["O", 0.2146, 0.5823, 0.3066], ["La", 0.1509, 0.9765, 0.331], ["O", 0.5312, 0.6339, 0.6348], ["O", 0.8783, 0.0242, 0.841], ["O", 0.1554, 0.7591, 0.749], ["La", 0.6385, 0.1943, 0.6126], ["O", 0.477, 0.1256, 0.5306], ["B", 0.8742, 0.7444, 0.2429], ["La", 0.6311, 0.5078, 0.6693], ["N", 0.1211, 0.6309, 0.5406], ["B", 0.2225, 0.873, 0.7793], ["B", 0.0249, 0.7632, 0.8364], ["La", 0.7338, 0.6208, 0.81], ["O", 0.7664, 0.1979, 0.883], ["La", 0.9386, 0.5891, 0.5995], ["O", 0.9115, 0.3368, 0.8204], ["O", 0.5487, 0.5259, 0.8721], ["O", 0.637, 0.4285, 0.7513], ["O", 0.1311, 0.4215, 0.7883], ["O", 0.6252, 0.6193, 0.3795], ["N", 0.2897, 0.4727, 0.2484], ["La", 0.5732, 0.3812, 0.5194], ["O", 0.5301, 0.3529, 0.6002], ["B", 0.8858, 0.9117, 0.7284], ["La", 0.3148, 0.0134, 0.461], ["O", 0.2327, 0.0666, 0.6832], ["O", 0.479, 0.349, 0.2587], ["B", 0.965, 0.5992, 0.1944], ["B", 0.0345, 0.6423, 0.7612], ["O", 0.364, 0.0873, 0.3724], ["B", 0.038, 0.3096, 0.4156], ["O", 0.767, 0.3958, 0.6583], ["B", 0.0474, 0.3831, 0.8278], ["B", 0.9624, 0.1521, 0.6986], ["La", 0.9329, 0.9085, 0.4979], ["N", 0.2767, 0.8884, 0.2732], ["N", 0.0892, 0.1675, 0.6846], ["O", 0.939, 0.3512, 0.504], ["N", 0.4111, 0.6599, 0.48], ["O", 0.3899, 0.7211, 0.6545], ["O", 0.7898, 0.0115, 0.5159], ["La", 0.2918, 0.2619, 0.6241], ["La", 0.3945, 0.4252, 0.4062], ["N", 0.1001, 0.3927, 0.8765], ["B", 0.3871, 0.0193, 0.5605], ["B", 0.7606, 0.97, 0.5641], ["O", 0.3991, 0.8756, 0.8705], ["B", 0.6256, 0.0874, 0.3228], ["O", 0.3938, 0.6026, 0.8819], ["O", 0.0183, 0.942, 0.7225], ["O", 0.2613, 0.3098, 0.5369], ["N", 0.432, 0.873, 0.4326], ["B", 0.4098, 0.0021, 0.2737], ["B", 0.8279, 0.3614, 0.5087], ["O", 0.3221, 0.9846, 0.7617], ["B", 0.8004, 0.3074, 0.8509], ["O", 0.7818, 0.3799, 0.5542], ["O", 0.1199, 0.6624, 0.6516], ["B", 0.3979, 0.2149, 0.2574], ["O", 0.8178, 0.7035, 0.6332], ["O", 0.7438, 0.3549, 0.47], ["N", 0.7451, 0.7406, 0.244], ["La", 0.7746, 0.3166, 0.7362], ["B", 0.4031, 0.6143, 0.6359], ["O", 0.1663, 0.0777, 0.5126], ["O", 0.819, 0.5067, 0.3208], ["B", 0.4177, 0.7697, 0.4587], ["O", 0.3879, 0.5346, 0.3303], ["La", 0.0301, 0.6245, 0.2872], ["B", 0.6805, 0.7495, 0.3981], ["La", 0.708, 0.0122, 0.4391], ["O", 0.9707, 0.6531, 0.8027], ["O", 0.0234, 0.1214, 0.2338], ["O", 0.5316, 0.537, 0.4776], ["B", 0.586, 0.3028, 0.8468], ["O", 0.3556, 0.2479, 0.4698], ["O", 0.8567, 0.0158, 0.7146], ["N", 0.5174, 0.8598, 0.754], ["B", 0.5718, 0.0035, 0.7375], ["O", 0.6925, 0.0189, 0.5926], ["B", 0.4305, 0.7281, 0.7549], ["N", 0.1645, 0.372, 0.4304], ["O", 0.2893, 0.4918, 0.6238], ["B", 0.2952, 0.5254, 0.296], ["La", 0.3505, 0.7821, 0.3481], ["B", 0.0926, 0.7858, 0.405], ["B", 0.2741, 0.4724, 0.7832], ["O", 0.6398, 0.0962, 0.7758], ["La", 0.8257, 0.9682, 0.2826], ["H", 0.3392, 0.4231, 0.2398], ["H", 0.2218, 0.8993, 0.2459], ["H", 0.6907, 0.7001, 0.2127], ["H", 0.2255, 0.4708, 0.2228], ["H", 0.3839, 0.6818, 0.8805], ["H", 0.1863, 0.4794, 0.8848], ["H", 0.0346, 0.3658, 0.9048], ["H", 0.7088, 0.1982, 0.9091]]}, "structure_after_r2scan": {"lattice_angstrom": [[11.424, 0.0, 0.0], [-5.712, 9.894, 0.0], [0.0, 0.0, 27.32]], "sites_fractional": [["W", 0.2366, 0.6854, 0.0491], ["Se", 0.903, 0.352, 0.9875], ["Se", 0.9021, 0.3506, 0.1096], ["W", 0.4027, 0.0187, 0.049], ["Se", 0.0703, 0.6859, 0.9874], ["Se", 0.0706, 0.6872, 0.1091], ["W", 0.2355, 0.1841, 0.0495], ["Se", 0.9018, 0.8514, 0.9874], ["Se", 0.904, 0.8532, 0.1104], ["W", 0.4027, 0.52, 0.0501], ["Se", 0.0699, 0.1849, 0.9877], ["Se", 0.0693, 0.1852, 0.1103], ["W", 0.5699, 0.8523, 0.0499], ["Se", 0.2363, 0.5185, 0.9885], ["Se", 0.2347, 0.5185, 0.1108], ["W", 0.5717, 0.3517, 0.0491], ["Se", 0.2367, 0.0192, 0.9873], ["Se", 0.2357, 0.0181, 0.1104], ["W", 0.7372, 0.6854, 0.0496], ["Se", 0.4044, 0.3534, 0.9902], ["Se", 0.4035, 0.3515, 0.1105], ["W", 0.903, 0.0182, 0.0489], ["Se", 0.5703, 0.6861, 0.9891], ["Se", 0.5703, 0.6857, 0.1111], ["W", 0.7361, 0.1844, 0.0485], ["Se", 0.4038, 0.8519, 0.9884], ["Se", 0.4024, 0.8524, 0.1106], ["W", 0.9032, 0.5186, 0.0487], ["Se", 0.5691, 0.1846, 0.9874], ["Se", 0.5703, 0.1847, 0.1102], ["W", 0.0694, 0.8531, 0.0484], ["Se", 0.737, 0.5194, 0.9877], ["Se", 0.7363, 0.5173, 0.1102], ["W", 0.0694, 0.3517, 0.049], ["Se", 0.7353, 0.0164, 0.9878], ["Se", 0.7376, 0.0197, 0.1104], ["B", 0.4821, 0.2099, 0.3713], ["B", 0.0803, 0.0441, 0.6978], ["La", 0.7752, 0.3895, 0.3868], ["O", 0.7049, 0.0674, 0.3316], ["N", 0.232, 0.1337, 0.2609], ["N", 0.0765, 0.873, 0.4327], ["O", 0.9539, 0.5006, 0.2026], ["O", 0.9172, 0.2566, 0.6989], ["O", 0.998, 0.0656, 0.3456], ["O", 0.9498, 0.8256, 0.2819], ["B", 0.9076, 0.9939, 0.3833], ["La", 0.6743, 0.946, 0.8143], ["N", 0.7856, 0.8742, 0.3689], ["O", 0.156, 0.1157, 0.8323], ["O", 0.9697, 0.5186, 0.7411], ["O", 0.9111, 0.2842, 0.3998], ["La", 0.1663, 0.4708, 0.5164], ["O", 0.9498, 0.7831, 0.8668], ["N", 0.1028, 0.7092, 0.3711], ["N", 0.45, 0.241, 0.8405], ["La", 0.1255, 0.4928, 0.6869], ["O", 0.608, 0.7422, 0.8509], ["O", 0.3956, 0.3277, 0.6929], ["B", 0.5518, 0.6739, 0.4707], ["B", 0.8078, 0.7762, 0.5903], ["N", 0.2865, 0.8968, 0.5409], ["O", 0.7618, 0.811, 0.7607], ["O", 0.3217, 0.3975, 0.7986], ["O", 0.5279, 0.3486, 0.3751], ["N", 0.586, 0.1723, 0.369], ["La", 0.285, 0.8783, 0.6682], ["N", 0.8989, 0.688, 0.2094], ["B", 0.2979, 0.8627, 0.8549], ["O", 0.4367, 0.1183, 0.2665], ["O", 0.4717, 0.9678, 0.3147], ["O", 0.8574, 0.73, 0.552], ["B", 0.5164, 0.6263, 0.8724], ["La", 0.3353, 0.2004, 0.7574], ["La", 0.6282, 0.8681, 0.653], ["B", 0.1973, 0.7649, 0.5433], ["La", 0.3271, 0.3257, 0.8778], ["N", 0.7165, 0.3416, 0.8404], ["B", 0.0297, 0.0687, 0.8338], ["N", 0.3296, 0.5886, 0.7516], ["N", 0.543, 0.0398, 0.6838], ["N", 0.6705, 0.7909, 0.4503], ["N", 0.7835, 0.8868, 0.5849], ["N", 0.183, 0.8427, 0.8324], ["La", 0.6095, 0.5317, 0.304], ["O", 0.3617, 0.0596, 0.6093], ["O", 0.9296, 0.0484, 0.4292], ["B", 0.1223, 0.1322, 0.2455], ["B", 0.2475, 0.2157, 0.5065], ["O", 0.1777, 0.5615, 0.2998], ["La", 0.1342, 0.9716, 0.3362], ["O", 0.5085, 0.6277, 0.6363], ["O", 0.9078, 0.0361, 0.8342], ["O", 0.1521, 0.7443, 0.75], ["La", 0.6186, 0.1952, 0.6127], ["O", 0.4639, 0.1299, 0.5316], ["B", 0.8594, 0.7557, 0.2444], ["La", 0.6105, 0.5049, 0.6715], ["N", 0.1079, 0.6352, 0.543], ["B", 0.2201, 0.8609, 0.7788], ["B", 0.0312, 0.764, 0.8393], ["La", 0.7313, 0.6182, 0.8155], ["O", 0.7473, 0.1584, 0.8765], ["La", 0.9192, 0.5904, 0.6001], ["O", 0.9025, 0.3069, 0.8181], ["O", 0.5414, 0.5226, 0.8781], ["O", 0.6573, 0.4656, 0.7542], ["O", 0.1231, 0.4123, 0.7846], ["O", 0.6024, 0.6378, 0.3782], ["N", 0.2571, 0.4326, 0.2532], ["La", 0.5621, 0.3834, 0.5195], ["O", 0.5157, 0.3569, 0.6002], ["B", 0.8611, 0.9179, 0.7366], ["La", 0.3119, 0.0172, 0.4597], ["O", 0.1933, 0.0411, 0.683], ["O", 0.4602, 0.3366, 0.2622], ["B", 0.914, 0.5856, 0.1977], ["B", 0.0277, 0.6352, 0.764], ["O", 0.3453, 0.1164, 0.3749], ["B", 0.0344, 0.3396, 0.4152], ["O", 0.7459, 0.3947, 0.6602], ["B", 0.0399, 0.3635, 0.8242], ["B", 0.9452, 0.1544, 0.7023], ["La", 0.9245, 0.9141, 0.496], ["N", 0.253, 0.8742, 0.2783], ["N", 0.0697, 0.1616, 0.6895], ["O", 0.9328, 0.3563, 0.5072], ["N", 0.4173, 0.6642, 0.4741], ["O", 0.367, 0.7185, 0.6477], ["O", 0.7914, 0.0293, 0.5146], ["La", 0.2776, 0.2413, 0.6228], ["La", 0.3832, 0.4399, 0.4109], ["N", 0.0983, 0.3745, 0.8724], ["B", 0.3681, 0.0268, 0.5612], ["B", 0.7531, 0.982, 0.5614], ["O", 0.4061, 0.8716, 0.8684], ["B", 0.5919, 0.0754, 0.338], ["O", 0.3871, 0.6027, 0.8856], ["O", 0.9855, 0.9326, 0.7263], ["O", 0.2534, 0.3132, 0.5375], ["N", 0.4327, 0.8813, 0.4309], ["B", 0.3848, 0.9887, 0.2841], ["B", 0.8207, 0.3654, 0.5107], ["O", 0.3116, 0.9734, 0.7584], ["B", 0.7886, 0.2741, 0.8472], ["O", 0.7715, 0.3817, 0.556], ["O", 0.0928, 0.6555, 0.6539], ["B", 0.3783, 0.2018, 0.262], ["O", 0.791, 0.7078, 0.6342], ["O", 0.7382, 0.3604, 0.4717], ["N", 0.7281, 0.7458, 0.2464], ["La", 0.7538, 0.3187, 0.738], ["B", 0.3801, 0.6077, 0.6341], ["O", 0.1617, 0.081, 0.5141], ["O", 0.8017, 0.5165, 0.3185], ["B", 0.424, 0.7784, 0.4562], ["O", 0.3589, 0.5399, 0.3316], ["La", 0.0174, 0.6313, 0.2861], ["B", 0.6876, 0.764, 0.3994], ["La", 0.7163, 0.0318, 0.4349], ["O", 0.9681, 0.656, 0.8047], ["O", 0.0054, 0.1104, 0.2341], ["O", 0.5471, 0.5519, 0.4782], ["B", 0.5804, 0.2872, 0.8426], ["O", 0.3474, 0.2546, 0.4699], ["O", 0.8348, 0.022, 0.7213], ["N", 0.5017, 0.8516, 0.7441], ["B", 0.5482, 0.9981, 0.7319], ["O", 0.6799, 0.0266, 0.5894], ["B", 0.4158, 0.7201, 0.7477], ["N", 0.1606, 0.4048, 0.4307], ["O", 0.2675, 0.4827, 0.6237], ["B", 0.2615, 0.5066, 0.2954], ["La", 0.324, 0.7394, 0.3539], ["B", 0.0808, 0.7764, 0.4069], ["B", 0.2673, 0.4692, 0.7803], ["O", 0.6168, 0.0851, 0.771], ["La", 0.8139, 0.9709, 0.2882], ["H", 0.3133, 0.3867, 0.2502], ["H", 0.2082, 0.8919, 0.249], ["H", 0.6754, 0.7096, 0.2146], ["H", 0.1844, 0.4069, 0.2278], ["H", 0.383, 0.6853, 0.8812], ["H", 0.1791, 0.4667, 0.8804], ["H", 0.0323, 0.3435, 0.9007], ["H", 0.672, 0.1438, 0.8971]]}, "definitions": "The barrier for holes is the channel's valence edge less the insulator's, and that for electrons is the insulator's conduction edge less the channel's. By our own rule, the glass's valence edge passes over one filled level for every 20 anions, which in oxides usually puts it 0.2 to 0.7 eV under the highest, and with nitrogen can put it further. Its conduction edge passes over up to as many empty levels that are spread over fewer than ten atoms.", "run_times": ["r²SCAN and HSE06 on the channel in our DFT code, 2 runs (3 to 12 atoms): 24 to 45 s each on 16 vCPUs (AMD EPYC, Intel Xeon).", "melt, quench and vibrations of the glass with PET-MAD, 6 runs (115 atoms): 1,435 to 3,580 s each on 4 vCPUs (AMD EPYC, Intel Xeon).", "r²SCAN relaxation of the glass in our DFT code, 6 runs (115 atoms): 233 to 1,239 s each on 16 vCPUs (AMD EPYC, Intel Xeon).", "levels of the glass in our DFT code, once with HSE06 and twice with dielectric-dependent PBE0, 6 runs (115 atoms): 185 to 329 s each on 16 vCPUs (AMD EPYC).", "melt and quench of the film with PET-MAD, 16 runs (150 atoms): 1,401 to 4,315 s each on 4 vCPUs (AMD EPYC, Intel Xeon).", "relaxation of the sheet on the film with PET-MAD and D3, 16 runs (186 atoms): 376 to 852 s each on 4 vCPUs (AMD EPYC, Intel Xeon).", "r²SCAN+rVV10 relaxation of the stack in our DFT code, 16 runs (186 atoms): 89 to 483 s each on 16 vCPUs (AMD EPYC, Intel Xeon)."]}